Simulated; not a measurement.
{"molecule": "SnCl3(OAc)", "what": "The cross section and rate for the ionisation of (acetato)trichlorotin by electrons, with its polarisability, in the gas", "formula": "C2H3Cl3O2Sn", "ligands": {"OAc": "acetato"}, "about": "Each species is calculated as one molecule in vacuum, in its lowest form found. Molecules are chosen to fill series, and some have never been made.", "series": ["The ions of MCl3(OAc), in the gas", "The ions of SnCl3X, in the gas"], "method": {"structure": "The lowest form found of the neutral, a singlet, from starts that the learned potential OrbMol-v2 proposed. It was relaxed in ωB97X-D3(BJ), in PySCF.", "cross_section": "The binary-encounter-Bethe (BEB) model of Kim and Rudd (Phys. Rev. A 50, 3954), a formula with no fitted constant, on the binding and kinetic energies of Hartree–Fock orbitals from PySCF 2.15.1. Those are in def2-TZVP. The level with the largest share (93%) of the orbital that ωB97X-D3(BJ)'s ion lacks is moved to ωB97M-V's vertical ionisation energy, as is any that lies above that, and the others keep Hartree–Fock's energies, which are often too deep. The rates depend strongly on those levels, so they're rougher than the peak. It's the total over all the ions that a collision gives, but leaves out excitation followed by autoionisation. Orbitals of like energies are listed together. Atoms beyond Ne have that basis uncontracted, and SBKJC core potentials, after Huo and Kim (Chem. Phys. Lett. 319, 576). Ionisation from those cores is left out.", "on_G₀W₀'s_levels": "The same sum, on ωB97X-D3(BJ)'s orbitals in that basis, with their binding energies from PySCF's G₀W₀ (density-fitted, by analytic continuation), and with no level moved. Each estimates a band of the photoelectron spectrum, without spin–orbit coupling, though beyond about 20 eV a real band often breaks up into satellites. Levels that DFT puts deeper than 40 eV only keep DFT's energies, and are marked so. A level's make-up is Löwdin's, in the free atoms' orbitals.", "dipole_and_polarisability": "ωB97M-V without its VV10 term, in PySCF, with all electrons in x2c-TZVPPall and diffuse functions. The polarisability is the electronic part alone, from the dipole in small static fields."}, "checks_against_measurements": ["On 13 measured peak cross sections of main-group molecules (etchants, CO2 and halides of Si, Ga, Ge and Sn), BEB on Hartree–Fock's levels is off by a mean of 1.54 Å² (20.6%), and it misses the limits that were set beforehand (20% in values, 50% in their differences, and 85% of those with the right sign). Its mean signed error is -9.8%, and its largest is 3.71 Å². Its differences between related molecules are 38% off, and 10 of the 11 that are clearly not zero have the right sign. On those 13, BEB on G₀W₀'s levels is off by 22.7%, and misses the limits too. On 7 more (alcohols, oxides of nitrogen and C2H2), which are too few to judge, the two are off by 12.5% and 20.6%, or 16.1% and 19.5% with a rough value for SiMe4.", "The rates, and the cross sections away from the peak, aren't checked.", "On 240 measured photoelectron bands up to 20 eV, of 50 small closed-shell molecules with no metal (matched in order), G₀W₀ is off by a mean of 0.24 eV (1.6%) and at most 1.0 eV, which passes the limit of 3% that was set beforehand. On 58 measured first bands of closed shells, many with heavy atoms, G₀W₀ is off by a mean of 0.15 eV (1.3%) and at most 0.5 eV, which passes the limit of 3% that was set beforehand. Radicals' aren't checked.", "On 16 measured polarisabilities (of hydrides, halides, three metallocenes and OsO4), ωB97M-V is off by a mean of 0.31 Å³ (3.6%), which passes the limit of 6% that was set beforehand, as do its trends. It had no case like this one, so this counts as unchecked."], "vertical_ionisation_energy_eV": {"ωB97M-V": 11.48, "PBE0-D3(BJ)": 10.99, "r²SCAN-D4": 10.57, "B2GP-PLYP-D3(BJ)": 11.47}, "Hartree–Fock_orbitals_[binding_eV,kinetic_eV,electrons]": [[12.5, 24.1, 4, "moved to the ionisation energy"], [13.0, 25.0, 6], [13.1, 29.8, 2], [13.6, 40.4, 2], [14.2, 57.9, 2], [14.6, 23.0, 2], [14.9, 42.3, 4], [16.2, 32.7, 2], [16.5, 33.1, 2], [17.7, 24.0, 2], [18.9, 39.8, 2], [19.8, 55.1, 2], [20.1, 48.3, 2], [22.3, 56.0, 2], [28.8, 38.6, 2], [29.4, 14.6, 4], [30.2, 13.6, 2], [37.4, 77.5, 2], [41.0, 66.4, 2], [309.0, 436.0, 4], [560.9, 794.4, 4]], "BEB_cross_section_Å²": {"12 eV": 0.112, "15 eV": 1.55, "20 eV": 5.48, "30 eV": 11.5, "50 eV": 16.8, "70 eV": 18.1, "100 eV": 17.8, "200 eV": 14.3, "500 eV": 8.45, "1000 eV": 5.14}, "its_peak": {"eV": 78, "Å²": 18.2}, "BEB_rate_coefficient_for_Maxwellian_electrons_m³_per_s": {"kT = 2 eV": {"value": 2.1e-16, "with_the_methods'_highest_and_lowest_ionisation_energies": [2.1e-16, 2.9e-16]}, "kT = 3 eV": {"value": 2.3e-15, "with_the_methods'_highest_and_lowest_ionisation_energies": [2.3e-15, 2.8e-15]}, "kT = 5 eV": {"value": 1.9e-14, "with_the_methods'_highest_and_lowest_ionisation_energies": [1.9e-14, 2.1e-14]}, "kT = 10 eV": {"value": 1.1e-13, "with_the_methods'_highest_and_lowest_ionisation_energies": [1.1e-13, 1.2e-13]}}, "on_G₀W₀'s_levels": {"G₀W₀_levels_[binding_eV,kinetic_eV,electrons,make-up]": [[11.8, 24.5, 4, "98% Cl 3p"], [12.0, 41.3, 2, "58% Cl 3p, 35% O 2p"], [12.2, 24.0, 2, "98% Cl 3p"], [12.2, 30.5, 2, "83% Cl 3p"], [12.3, 36.9, 4, "68% Cl 3p, 29% O 2p"], [12.8, 56.1, 2, "82% O 2p"], [13.5, 33.1, 2, "64% Cl 3p, 23% O 2p"], [13.8, 24.2, 2, "75% Cl 3p"], [13.8, 38.3, 2, "33% Cl 3p, 31% O 2p"], [15.1, 33.0, 2, "43% C 2p, 26% H 1s"], [15.6, 33.7, 2, "51% C 2p, 31% H 1s"], [16.6, 26.4, 2, "36% Cl 3p, 25% C 2p"], [17.2, 38.2, 2, "47% C 2p, 40% O 2p"], [17.7, 53.4, 4, "55% O 2p"], [19.9, 50.1, 2, "36% O 2p"], [25.0, 14.8, 4, "88% Cl 3s"], [25.3, 39.3, 2, "47% C 2s, 22% H 1s"], [25.7, 13.5, 2, "79% Cl 3s"], [31.5, 78.8, 2, "68% O 2s, 27% C 2p"], [34.8, 66.5, 2, "52% O 2s, 24% C 2s"], [282.6, 435.5, 4, "99% C 1s", "DFT's"], [524.4, 793.8, 4, "100% O 1s", "DFT's"]], "BEB_cross_section_Å²": {"12 eV": 0.0447, "15 eV": 2.17, "20 eV": 6.74, "30 eV": 13.5, "50 eV": 19.1, "70 eV": 20.4, "100 eV": 19.9, "200 eV": 15.9, "500 eV": 9.31, "1000 eV": 5.64}, "its_peak": {"eV": 76, "Å²": 20.5}, "BEB_rate_coefficient_for_Maxwellian_electrons_m³_per_s": {"kT = 2 eV": 2.8e-16, "kT = 3 eV": 2.9e-15, "kT = 5 eV": 2.3e-14, "kT = 10 eV": 1.3e-13}, "agreement": "Its first level, at 11.73 eV, is 2% above ωB97M-V's vertical ionisation energy without its spin–orbit shift. Its peak is 12% above that on Hartree–Fock's levels, and its rate at kT = 3 eV is 27% above theirs."}, "in_ωB97M-V": {"dipole_moment_D": 4.23, "mean_polarisability_Å³": 16.0}, "atoms_in_ωB97X-D3(BJ)_Å": "Sn 0.000 0.000 0.000; Cl -1.975 -1.169 -0.120; Cl 0.997 -0.841 1.873; Cl 1.011 -0.458 -1.994; O -0.938 1.850 0.175; C 0.160 2.531 0.245; C 0.092 4.014 0.395; O 1.229 1.889 0.189; H -0.367 4.243 1.359; H -0.552 4.424 -0.384; H 1.088 4.446 0.342", "run_times": ["ωB97X-D3(BJ) relaxations of a neutral species, with its vibrations, and its single points in four functionals and with spin–orbit coupling, and its ions at that structure, its Hartree–Fock orbitals and its dipole in small fields, in PySCF (11 atoms): 1,080 s on 8 vCPUs (AMD EPYC).", "ωB97X-D3(BJ) single points of a neutral and its cation, with the neutral's Hartree–Fock orbitals and G0W0 levels, in PySCF (11 atoms): 214 s on 8 vCPUs (AMD EPYC)."]}